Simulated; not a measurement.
{"formula": "Hf4Fe2Al5", "space_group": "P2/m", "property": "magnetocrystalline anisotropy and orbital moments", "method": {"name": "r²SCAN with spin–orbit coupling, in the projected form, by second variation, summed by tetrahedra", "program": "dft", "known_error": "On 20 ferromagnetic metals in our tests, given their measured structures and orders, it had the measured easy direction for 16 and the anisotropy constant within a factor of two for 10, but another order can reverse its sign. r²SCAN has no unique form for spins that can tilt. On 60 random magnets with small cells, in the DFT code but with smearing, older PAW data and coarser k-meshes, the spin–orbit part in its multicollinear form, which we trust less, differed from the projected form's by a median of 21%, and had the other sign for 6. In the projected form, second variation came within 10% of self-consistent runs for 56 of the 58 of those that had both."}, "notes": ["With so heavy an element, second variation can be a third off a self-consistent result.", "The anisotropy is for 0 K, and includes the dipolar energy. We haven't tested the orbital moments against measurements.", "An element's sites are numbered as they come in the structure.", "The remaining notes are on the crystal's structure and ground state.", "r²SCAN puts the magnetic metals Cr, Fe and Co too low in energy beside many of their compounds, so one that has been made can seem unstable, most of all where that element is among its competing phases.", "r²SCAN can give a metal moments that are too large, or that the real one lacks, and can choose the wrong order."], "structure": {"cell": {"a": 6.952, "b": 3.206, "c": 8.679, "beta": 94.68}, "sites": [["Hf", "2m", 0.2756, 0, 0.5578], ["Hf", "2m", 0.3259, 0, 0.1417], ["Fe", "2n", 0.4287, 0.5, 0.3616], ["Al", "1b", 0, 0.5, 0], ["Al", "2n", 0.0484, 0.5, 0.3191], ["Al", "2n", 0.3267, 0.5, 0.8502]], "relaxed_in": "r²SCAN", "starting_structure": "a calculated one from the Alexandria database"}, "values": {"anisotropy_constant_MJ_per_m3": 0.68, "anisotropy_energy_meV_per_magnetic_atom": 0.41, "easy_axis": "b", "hard_axis": "[0.16 0 1]", "direction_is_clear_of_the_k_point_error": true, "spin_magnetisation_T": 0.1, "orbital_moments_μB": {"spins along b": {"Hf1": -0.013, "Hf2": -0.017, "Fe": 0.034}, "spins along [1 0 −0.04]": {"Hf1": -0.007, "Hf2": -0.01, "Fe": 0.046}}}, "ground_state": {"method": "r²SCAN", "program": "dft", "energy_above_hull_meV_per_atom": 159, "magnetic_order": "ferromagnetic"}, "notes_on_the_results": {"notes": ["Spin–orbit coupling is added to the collinear state by second variation. In r²SCAN the spin moments within atomic spheres are Hf1 −0.14, Hf2 −0.12, Fe 1.40 μB.", "The easiest direction is b. Spins along [1 0 −0.04] cost 0.41 meV per magnetic atom more, and along [0.16 0 1], the hardest, 0.66. The barrier between the first two is K = 0.68 MJ/m³, to within about 0.04 from the k-points and how they are summed.", "In meV per magnetic atom, the energy along [1 0 −0.04] less that along b is made of +0.44 from spin–orbit coupling in second variation with smearing, −0.04 from removing the smearing and +0.01 from the dipolar fields between the atoms (without a sample's shape). Half the change in each element's spin–orbit energy is Hf +0.48, Fe −0.03, Al +0.00. That splits what two elements cause together equally between them, and would add up to the first part if second order were exact.", "Orbital moments are means over a site's atoms, projected on orthogonalised (Löwdin) atomic orbitals, in second variation, and positive where parallel to the atom's spin.", "The anisotropy field 2|K|/M would be 17.3 T and the hardness 9.36, but no field, magnetic hardness or energy product is given as a value where μ₀M is under 0.2 T.", "The dipolar part is summed over the spin density of the run without spin–orbit coupling. It leaves out each atom's field on itself, taking an atom to be all the points that lie nearest to it.", "In its projected form, r²SCAN sees the spin density only along the direction that is being tested, so a tilt of the spins away from that direction has no exchange field.", "The finest k-mesh has 1,728 points. The directions' energies are summed on it by tetrahedra, which have no smearing but converge more slowly with the k-mesh. The density, the spin and orbital moments and the elements' shares have a Gaussian smearing of 0.1 eV. The PAW data and the cutoff, of 561 eV, are the defaults of the DFT code."]}, "run_times": {"this_property": ["r²SCAN single point (11 atoms, 216 k-points, spin-polarised): 49 s on 8 vCPUs (Intel Xeon).", "NumPy and SciPy, dipolar sum over the spin density: 8 s on 8 vCPUs (Intel Xeon).", "r²SCAN single point with force-theorem magnetic anisotropy, continued from the converged state (11 atoms, 216 k-points, 1,728-point k-mesh for the non-self-consistent bands, spin-polarised): 8.5 min on 8 vCPUs (Intel Xeon).", "Together these used 75 vCPU-minutes."]}}